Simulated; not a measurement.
{"material": "amorphous SiO₂/largely crystalline HfO₂ with an oxide layer of 50% Al and 50% Ga", "family": "dipole layers between amorphous silica and largely crystalline hafnia", "design": {"dopant": "Ga", "codopant": "Al", "share": 50}, "added_cations_1e14_per_cm2": {"Al": 3.63, "Ga": 3.63}, "method": "Learned potentials made this structure. NEP89 quenched the two films, and PET-MAD relaxed them, and then, with every mass set to 25 u, melted the middle of the stack at 5000 K, held it at 3200 K for 4.5 ps, cooled it to 1400 K in 9 ps and then to 100 K, and relaxed it. r²SCAN at 500 eV (PAW, Γ point, dipole correction) then relaxed it for up to 12 steps, towards 0.12 eV/Å. Atoms tagged 0 stayed where the potentials put them, and those tagged 2 moved as one body. The undoped stacks' and crystalline oxides' values were calculated beforehand in the DFT code, with the same PAW files. A threshold shift is the vacuum step of a blank, which is the same stack with a layer of HfO₂, less this stack's.", "check_against_measurements": "This method missed its check: for six elements, differences between mean shifts were 0.32 V off, where 0.25 was allowed and predicting no change gives 0.44. That supports a large change's direction, and not its size. The other quantities are unchecked. Measured with Al alone, in other stacks: +40 mV for each 10¹⁴/cm² (Suarez-Segovia et al., IEEE Electron Device Letters), and +0.12 V for 0.56 nm of its oxide (Zheng et al., IEEE Transactions on Electron Devices, 2022). No measured shift was compared for Ga.", "limits": "There is no silicon channel, gate metal or fixed charge, and the layer was put at the interface by hand. The potentials have no explicit long-range electrostatics. PET-MAD's energies favour large dipoles more than r²SCAN's do, so it probably exaggerates differences between layers. The slab's free faces can set its gap. The melt's height is fixed by an assumed volume for each oxide, which the added thickness mostly repeats.", "note": "This is one small glass. Its step scatters from glass to glass by 0.6 to 1.2 V, depending on the layer, so only the mean of many is a prediction. A state's shares are as the DFT code divides it among the atoms, and another division would give other shares.", "zero_of_the_shifts": "The blank only adds HfO₂ to HfO₂, which should shift nothing, yet its vacuum step lies 0.26 ± 0.05 V from that of the stack with no layer, for an unknown cause. So the zero of these shifts is unsure by about that much, and those from the blank were mostly more negative than the measured ones.", "threshold_shift_of_all_cells_V": {"mean": 0.173, "standard_error": 0.076, "cells": 128, "mean_from_the_stack_with_no_layer": 0.437}, "r2SCAN": {"vacuum_step_hafnia_less_silica_eV": -3.441, "slab_gap_eV": 1.309, "highest_filled_state_shares": {"O": 0.96, "Si": 0.04, "Hf": 0.0, "Al": 0.0, "Ga": 0.0}, "lowest_empty_state_shares": {"O": 0.46, "Si": 0.0, "Hf": 0.45, "Al": 0.01, "Ga": 0.08}, "threshold_shift_V": 1.584, "largest_force_left_eV_per_angstrom": 0.089, "dopants": {"Al": {"effective_coordination_number": 3.88, "oxygen_bond_angstrom": 1.777, "share_of_its_oxygens_on_Si": 0.71, "share_of_its_oxygens_on_Hf": 0.21}, "Ga": {"effective_coordination_number": 4.16, "oxygen_bond_angstrom": 1.87, "share_of_its_oxygens_on_Si": 0.33, "share_of_its_oxygens_on_Hf": 0.53}}, "Si_O_Si_bridges": 39, "oxygens_on_one_Si": 19, "O_O_bonds": 0}, "structure_from_the_learned_potentials": {"cell_angstrom": [10.5, 10.5, 29.0], "elements": "O O Si O Si O O O O O Si Si O O O O O O O Si O O Si O O O O O Si O O O O Si O Si O Si O O Si O O O Si O O O Si O Si Si Si Si Si O O O O O O O O O Si Si Si Si O Si O Si Hf O O O Hf Hf O O O O O O Hf Hf O O O O O O O O O O O O O O O Hf Hf O O Hf Hf O O Hf Hf O O O Hf O O Hf Hf Hf O Hf O O O O O Hf O O Hf Hf O Hf O O O O Hf Hf O O Hf Hf O Al O O O O Al O O O O Ga Al Ga O O Al Ga O Ga", "tags": "00010011011110000011101100110101000001010110010010111111110011111000000011221221212122212111122122222211211112222122112211212112221121111212111211111111111111111111", "positions_angstrom": [[3.497, 2.172, 6.508], [4.709, 10.22, 8.835], [0.591, 2.062, 8.87], [7.378, 2.511, 9.672], [2.102, 1.363, 6.518], [1.678, 7.81, 5.41], [0.601, 2.252, 10.438], [3.241, 3.628, 12.269], [9.574, 1.588, 8.526], [8.697, 0.47, 10.734], [6.726, 3.94, 9.998], [7.591, 6.264, 11.213], [5.331, 3.788, 10.846], [1.025, 2.388, 5.852], [9.637, 4.157, 6.601], [4.038, 8.484, 6.062], [7.383, 0.137, 8.477], [5.687, 0.768, 6.668], [6.18, 6.561, 10.442], [4.292, 4.712, 11.656], [9.071, 6.689, 10.713], [10.448, 8.305, 9.143], [4.487, 1.021, 9.804], [7.67, 4.649, 11.115], [1.365, 6.654, 7.79], [8.922, 6.267, 8.221], [7.786, 8.434, 9.492], [2.142, 8.07, 10.206], [2.509, 8.99, 6.168], [9.344, 0.812, 13.244], [2.26, 10.498, 5.643], [5.398, 0.492, 11.152], [4.19, 7.248, 8.438], [8.236, 1.189, 9.345], [9.948, 6.637, 5.875], [6.011, 10.142, 7.809], [7.526, 5.428, 6.181], [4.68, 7.044, 10.023], [5.747, 3.474, 6.582], [4.678, 8.406, 10.904], [4.978, 2.168, 7.122], [7.498, 6.951, 12.704], [2.074, 4.965, 14.124], [4.911, 2.234, 8.765], [9.001, 5.64, 6.729], [7.911, 8.835, 14.47], [5.216, 6.1, 6.542], [1.629, 1.094, 8.066], [2.288, 3.415, 13.581], [0.963, 3.523, 8.229], [4.804, 9.668, 11.842], [9.04, 7.507, 9.282], [5.546, 6.207, 16.683], [3.688, 1.606, 15.714], [8.65, 7.877, 13.38], [3.73, 5.854, 10.637], [4.725, 5.549, 13.014], [0.059, 2.584, 15.452], [6.573, 4.87, 8.635], [2.074, 9.091, 7.72], [6.699, 5.7, 17.701], [3.07, 1.264, 10.45], [9.381, 8.866, 12.314], [3.205, 9.939, 12.28], [9.593, 10.424, 11.917], [6.244, 4.941, 7.028], [4.938, 7.596, 7.07], [1.471, 7.997, 8.716], [6.199, 8.6, 7.342], [1.042, 6.544, 6.191], [1.518, 5.007, 5.908], [0.704, 3.779, 6.627], [0.738, 6.169, 18.085], [4.311, 2.696, 19.381], [6.373, 6.466, 21.775], [9.873, 3.944, 21.585], [3.692, 6.021, 14.573], [8.122, 5.351, 22.067], [8.118, 9.23, 23.521], [4.418, 5.159, 16.196], [6.372, 3.942, 21.583], [8.153, 2.611, 19.809], [2.872, 6.466, 21.777], [6.44, 0.625, 18.125], [4.622, 5.352, 22.067], [1.121, 0.104, 22.053], [8.125, 6.791, 23.587], [4.563, 5.486, 19.902], [9.871, 1.223, 21.767], [1.894, 8.137, 13.383], [1.64, 2.556, 19.318], [6.696, 3.162, 17.798], [2.025, 4.61, 17.569], [4.62, 9.231, 23.525], [4.622, 6.791, 23.59], [1.312, 5.419, 19.905], [6.369, 9.194, 21.572], [4.62, 3.977, 23.536], [9.872, 6.469, 21.765], [4.62, 1.536, 23.582], [9.872, 9.197, 21.57], [6.373, 7.941, 23.158], [6.16, 1.915, 19.614], [8.032, 0.786, 16.09], [2.872, 9.192, 21.571], [0.842, 9.389, 17.472], [10.039, 1.677, 19.521], [8.631, 0.091, 19.869], [1.081, 0.166, 19.905], [1.121, 5.352, 22.066], [9.872, 7.939, 23.152], [1.123, 3.978, 23.538], [1.121, 1.535, 23.584], [5.243, 9.213, 13.403], [2.872, 7.94, 23.158], [2.871, 1.218, 21.766], [5.974, 6.862, 15.27], [2.959, 0.879, 19.2], [9.872, 2.685, 23.165], [6.372, 2.684, 23.163], [4.861, 7.316, 17.756], [9.121, 8.682, 19.61], [8.12, 3.977, 23.54], [5.237, 1.887, 15.504], [2.87, 3.942, 21.582], [7.238, 8.303, 18.975], [7.858, 5.596, 19.945], [4.62, 0.102, 22.051], [1.117, 6.79, 23.587], [6.371, 1.219, 21.769], [9.766, 0.836, 15.116], [2.93, 4.222, 19.47], [8.121, 1.535, 23.586], [6.194, 6.656, 19.461], [9.958, 3.197, 18.138], [3.04, 1.739, 17.237], [9.194, 9.25, 17.638], [1.12, 9.23, 23.524], [1.18, 2.805, 17.031], [8.121, 0.105, 22.052], [4.697, 0.327, 19.987], [9.466, 5.698, 17.669], [8.25, 4.275, 18.458], [2.872, 2.684, 23.161], [2.915, 9.614, 17.875], [1.801, 8.901, 11.67], [3.262, 0.131, 15.258], [0.441, 8.017, 18.989], [0.359, 0.898, 17.569], [0.431, 9.687, 15.425], [6.247, 8.532, 14.739], [0.75, 10.358, 11.624], [3.622, 7.99, 15.378], [2.848, 2.822, 15.042], [1.181, 7.484, 16.526], [6.604, 1.788, 16.618], [4.203, 8.782, 16.921], [3.296, 9.302, 14.06], [9.768, 6.991, 14.136], [1.416, 2.18, 13.064], [1.693, 1.485, 11.473], [0.644, 7.895, 14.776], [5.85, 9.338, 16.311], [7.406, 9.724, 17.367]]}, "structure_after_r2SCAN": {"cell_angstrom": [10.5, 10.5, 29.0], "elements": "O O Si O Si O O O O O Si Si O O O O O O O Si O O Si O O O O O Si O O O O Si O Si O Si O O Si O O O Si O O O Si O Si Si Si Si Si O O O O O O O O O Si Si Si Si O Si O Si Hf O O O Hf Hf O O O O O O Hf Hf O O O O O O O O O O O O O O O Hf Hf O O Hf Hf O O Hf Hf O O O Hf O O Hf Hf Hf O Hf O O O O O Hf O O Hf Hf O Hf O O O O Hf Hf O O Hf Hf O Al O O O O Al O O O O Ga Al Ga O O Al Ga O Ga", "tags": "00010011011110000011101100110101000001010110010010111111110011111000000011221221212122212111122122222211211112222122112211212112221121111212111211111111111111111111", "positions_angstrom": [[3.497, 2.172, 6.508], [4.709, 10.22, 8.835], [0.591, 2.062, 8.87], [7.407, 2.514, 9.75], [2.102, 1.363, 6.518], [1.678, 7.81, 5.41], [0.609, 2.232, 10.443], [3.303, 3.633, 12.265], [9.574, 1.588, 8.526], [8.734, 0.338, 10.654], [6.773, 3.993, 10.022], [7.638, 6.498, 10.997], [5.385, 3.774, 10.889], [1.025, 2.388, 5.852], [9.637, 4.157, 6.601], [4.038, 8.484, 6.062], [7.383, 0.137, 8.477], [5.687, 0.768, 6.668], [5.951, 6.377, 10.622], [4.328, 4.752, 11.608], [9.419, 6.498, 10.854], [10.448, 8.305, 9.143], [4.525, 1.028, 9.795], [7.731, 4.822, 10.994], [1.365, 6.654, 7.79], [8.922, 6.267, 8.221], [7.761, 7.828, 9.888], [2.164, 8.038, 10.187], [2.509, 8.99, 6.168], [9.444, 0.835, 13.097], [2.26, 10.498, 5.643], [5.464, 0.495, 11.115], [4.19, 7.248, 8.438], [8.236, 1.189, 9.345], [9.948, 6.637, 5.875], [6.011, 10.142, 7.809], [7.526, 5.428, 6.181], [4.584, 6.994, 10.033], [5.747, 3.474, 6.582], [4.647, 8.41, 10.854], [4.978, 2.168, 7.122], [7.539, 7.12, 12.565], [2.023, 4.917, 14.121], [4.911, 2.234, 8.765], [9.001, 5.64, 6.729], [8.111, 8.886, 14.368], [5.216, 6.1, 6.542], [1.629, 1.094, 8.066], [2.323, 3.406, 13.529], [0.963, 3.523, 8.229], [4.868, 9.66, 11.783], [9.235, 7.279, 9.448], [5.706, 6.236, 16.512], [3.845, 1.628, 15.618], [8.781, 7.866, 13.259], [3.582, 5.808, 10.609], [4.658, 5.626, 12.995], [0.159, 2.631, 15.35], [6.573, 4.87, 8.635], [2.074, 9.091, 7.72], [6.835, 5.672, 17.55], [3.127, 1.281, 10.46], [9.621, 8.845, 12.265], [3.276, 9.941, 12.271], [9.714, 10.397, 11.809], [6.244, 4.941, 7.028], [4.938, 7.596, 7.07], [1.471, 7.997, 8.716], [6.199, 8.6, 7.342], [1.042, 6.544, 6.191], [1.518, 5.007, 5.908], [0.704, 3.779, 6.627], [0.924, 6.206, 17.936], [4.511, 2.72, 19.267], [6.572, 6.502, 21.605], [10.072, 3.978, 21.415], [3.587, 6.074, 14.492], [8.321, 5.386, 21.897], [8.317, 9.265, 23.35], [4.508, 5.26, 16.053], [6.571, 3.977, 21.413], [8.343, 2.656, 19.656], [3.071, 6.501, 21.606], [6.627, 0.626, 17.949], [4.82, 5.387, 21.897], [1.32, 0.139, 21.882], [8.324, 6.826, 23.417], [4.74, 5.517, 19.753], [10.07, 1.258, 21.597], [2.058, 8.046, 13.337], [1.82, 2.59, 19.187], [6.872, 3.154, 17.648], [2.188, 4.636, 17.422], [4.818, 9.266, 23.354], [4.821, 6.826, 23.42], [1.526, 5.465, 19.758], [6.568, 9.229, 21.401], [4.819, 4.012, 23.366], [10.071, 6.504, 21.595], [4.819, 1.57, 23.411], [10.071, 9.232, 21.399], [6.572, 7.976, 22.987], [6.367, 1.925, 19.424], [8.211, 0.817, 15.93], [3.071, 9.227, 21.4], [1.047, 9.419, 17.286], [10.239, 1.726, 19.351], [8.816, 0.13, 19.714], [1.268, 0.204, 19.766], [1.32, 5.386, 21.896], [10.071, 7.974, 22.982], [1.322, 4.013, 23.368], [1.32, 1.57, 23.413], [5.367, 9.226, 13.319], [3.071, 7.975, 22.988], [3.07, 1.253, 21.595], [6.26, 6.889, 15.174], [3.147, 0.902, 19.076], [10.071, 2.72, 22.995], [6.57, 2.719, 22.993], [5.065, 7.351, 17.63], [9.303, 8.724, 19.422], [8.319, 4.012, 23.369], [5.375, 1.952, 15.363], [3.069, 3.977, 21.412], [7.444, 8.309, 18.818], [8.039, 5.608, 19.784], [4.819, 0.137, 21.881], [1.316, 6.825, 23.417], [6.57, 1.254, 21.599], [9.932, 0.878, 14.934], [3.121, 4.243, 19.286], [8.32, 1.57, 23.415], [6.369, 6.679, 19.272], [10.149, 3.238, 17.991], [3.243, 1.768, 17.154], [9.389, 9.29, 17.469], [1.319, 9.265, 23.353], [1.362, 2.826, 16.855], [8.32, 0.14, 21.882], [4.902, 0.335, 19.824], [9.645, 5.758, 17.566], [8.426, 4.302, 18.289], [3.07, 2.719, 22.991], [3.108, 9.63, 17.767], [1.894, 8.879, 11.646], [3.423, 0.146, 15.199], [0.63, 8.065, 18.822], [0.566, 0.922, 17.418], [0.597, 9.712, 15.258], [6.444, 8.519, 14.563], [0.867, 10.352, 11.549], [3.798, 8.017, 15.324], [2.918, 2.812, 14.998], [1.348, 7.49, 16.361], [6.766, 1.802, 16.437], [4.417, 8.825, 16.808], [3.441, 9.299, 14.013], [9.841, 6.946, 14.062], [1.487, 2.129, 13.052], [1.746, 1.485, 11.437], [0.707, 7.897, 14.635], [6.034, 9.362, 16.145], [7.605, 9.752, 17.128]]}, "run_times": ["melt and quench of 2 cells with the learned potential PET-MAD, 64 runs (164 atoms): 2,013 to 5,082 s each on 4 vCPUs (AMD EPYC, Intel Xeon).", "r²SCAN relaxation, 128 runs (164 atoms): 107 to 628 s each on 16 vCPUs (AMD EPYC, Intel Xeon).", "HSE06 single point, 4 runs (164 atoms): 346 to 918 s each on 16 vCPUs (AMD EPYC, Intel Xeon)."]}